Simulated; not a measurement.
{"formula": "Sr2MgCu3Ge4", "space_group": "P-4m2", "property": "optical response and colour of a metal", "method": {"name": "r²SCAN", "program": "dft", "known_error": "In our tests on 21 metals, its reflectance near 633 nm missed the measured one by 4 percentage points in the median, but by 19 to 28 in copper, TiN and AuAl₂, and in an earlier test by 38 in VN."}, "notes": ["The spectrum is that of independent particles, without local fields or spin–orbit coupling. The free electrons' damping isn't calculated, but taken as 0.1 eV. The transitions between bands are smeared by 0.1 eV, and their lifetimes, which would smooth peaks and dips, are left out.", "A reflectance is a flat surface's at normal incidence, and the colour is that of its mirror reflection in daylight. They and ε are means over polarisations. The film is free-standing and has that mean ε, and the sunlight is AM1.5G. The sphere is far smaller than the wavelength, and a value for a range is a mean over photon energy. The dip is the lowest clear local minimum from 390 to 750 nm, and its place is only rough.", "r²SCAN puts the filled d bands of Cu too high, so any transitions from them begin too low, in a true metal by some tenths of an eV.", "The lowest plasmon is taken as the first energy at which ε₁ rises through zero with an ε₂ under 2, or under 5 if that zero is sharp. The strongest peak of energy loss can lie far higher. Over 8 eV ε₁ often grazes zero, so the plasmon can be many eV wide, and another zero could have counted. Its energy hasn't been tested against measurement."], "values": {"unscreened_plasma_energy_of_free_electrons_eV": 4.73, "least_unscreened_plasma_energy_over_polarisations_eV": 3.43, "polarisation_of_plasmon_and_onset": "across c", "lowest_plasmon_eV": 13.49, "interband_onset_eV": null, "reflectance_percent": {"450 nm": 37, "550 nm": 42, "633 nm": 58, "650 nm": 60}, "permittivity_at_633_nm": {"ε1": -5.9, "ε2": 7.1}, "dip_in_reflectance": {"wavelength_nm": 500, "reflectance_percent": 31}, "interband_ε2": {"0.5 eV": 76, "0.75 eV": 36, "1 eV": 23, "1.25 eV": 20, "1.5 eV": 14, "2 eV": 6.4, "3 eV": 10, "5 eV": 7.3}, "plasmonic_quality_−ε1/ε2_at_633_nm": 0.84, "colour_CIELAB": {"L*": 71, "a*": 13, "b*": 9, "C*": 15}, "sunlight_absorbed_by_an_opaque_piece_percent": 39, "daylight_through_a_10_nm_film_percent": 55, "width_of_hyperbolic_range_eV": 0.0, "absorption_of_a_small_sphere_in_water_um2_per_um3": {"400 to 700 nm": 25, "700 to 1350 nm": 6.4}, "mean_interband_ε2_from_800_to_2500_nm": 29}, "structure": {"cell": {"a": 4.28, "c": 10.641}, "sites": [["Sr", "2g", 0, 0.5, 0.2584], ["Mg", "1a", 0, 0, 0], ["Cu", "1b", 0.5, 0.5, 0], ["Cu", "2g", 0, 0.5, 0.6239], ["Ge", "1c", 0.5, 0.5, 0.5], ["Ge", "1d", 0, 0, 0.5], ["Ge", "2g", 0, 0.5, 0.8556]], "relaxed_in": "r²SCAN", "starting_structure": "a calculated one from the Alexandria database"}, "ground_state": {"method": "r²SCAN", "program": "dft", "energy_above_hull_meV_per_atom": 60, "magnetic_order": "none"}, "notes_on_the_results": {"notes": ["The free electrons' plasma energy is 4.73 eV (5.3 across c and 3.4 along c). The plasmon is given for light polarised across c, where the crystal conducts best. That polarisation's ε₁ first rises through zero at 2.43 eV, but with an ε₂ of 5.1 that is too damped to count as a plasmon. The lowest zero that is sharp, or has little loss, is the plasmon at 13.49 eV.", "Up to 8 eV, the mean ε₂ of the transitions between bands has a local peak of 12 at 3.5 eV. For light polarised across c, the ε₂ of the transitions between bands is already over 1 at 0.3 eV, the lowest energy that is looked at, so no onset is given. A clear window, in which it stays under 1 just above the plasmon, is looked for only where the plasmon lies under 5 eV.", "At 633 nm, by axis, ε is −7.9 + 7.7i across c and −2.0 + 5.8i along c. Depending on the polarisation, it reflects 65% across c and 43% along c, a contrast of 23 points by the unrounded values.", "Between 0.5 and 5 eV, a small sphere of it in water absorbs with its most prominent peak at 2.31 eV, where its cross-section for each volume is 35 μm² per μm³ and ε is −2.4 + 5.2i for the polarisation that absorbs most. By 5 eV that cross-section has risen further, to 74. The sphere's plasmon needs ε₁ near −3.5 and a small ε₂.", "From 2.07 eV to 2.43 eV, ε₁ is negative for one polarisation and positive for another, and that is the widest of several such stretches. But to count as hyperbolic it has to be larger in size than ε₂ in both, and no such range is 0.05 eV wide. Within that stretch it comes nearest at 2.21 eV, where ε is −4.1 + 5.9i across c and 3.5 + 4.8i along c."]}, "run_times": {"this_property": ["r²SCAN single point with independent-particle optics (10 atoms, 294 k-points, 147-point k-mesh for the optics, 140 bands, k·p interpolation between the k-points): 1.7 min on 4 vCPUs (AMD EPYC)."]}}